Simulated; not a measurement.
{"formula": "MnPt4Cu4", "space_group": "I4/mmm", "property": "relaxed structure and formation energy", "method": {"name": "r²SCAN", "program": "our DFT code", "known_error": "On magnetic metals in our tests, it missed measured formation enthalpies by 0.08 eV per atom and volumes by 2% on average. Its competing phases and elements may have used any of our builds. Put on one zero, their energies agreed within 0.13 meV per atom in nine of ten, but about one magnetic run in fifty ended in another state."}, "notes": ["A learned potential took the relaxation's first steps, and DFT finished it. No distortion of lower symmetry was looked for, except any that an order of spins or orbitals brings, so the crystal may be unstable against one.", "The values with spin–orbit coupling rest on a further run, with no atom moved and the spins started along c. All the others leave it out. In our tests on six compounds, our DFT code and VASP differed by 0.01 eV per atom on average in the coupling's effect on the formation energy.", "The hull is built from a list of measured and predicted phases of these elements, in the same method. Most of those were relaxed by a learned potential and then loosely by DFT, which in a few left the potential's cell as it was.", "In our tests the cohesive energies of 22 transition metals missed by 0.4 eV per atom on average, and a compound carries its elements' errors in proportion.", "The states at the Fermi level are averaged over about 0.1 eV.", "The formation energy is relative to antiferromagnetic δ-Mn (lower in r²SCAN than its usual form), fcc Pt and fcc Cu.", "Our list of phases has no other structure of this formula, so none was compared.", "r²SCAN can give a metal moments that are too large, or that the real one lacks, and can choose the wrong order."], "structure": {"cell": {"a": 8.006, "c": 3.803}, "sites": [["Mn", "2a", 0, 0, 0], ["Pt", "8i", 0.3223, 0, 0], ["Cu", "8h", 0.3337, 0.3337, 0]], "relaxed_in": "r²SCAN", "before_relaxation": {"source": "a calculated one from the Alexandria database", "space_group": "I4/mmm", "cell": {"a": 8.045, "c": 3.867}, "sites": [["Mn", "2a", 0, 0, 0], ["Pt", "8i", 0.3224, 0, 0], ["Cu", "8h", 0.3352, 0.3352, 0]]}}, "values": {"formation_energy_eV_per_atom": -0.253, "energy_above_hull_meV_per_atom": 62, "cohesive_energy_eV_per_atom": 4.87, "band_gap_eV": 0.0, "states_at_fermi_level_per_eV_per_atom": 0.51, "unenhanced_sommerfeld_coefficient_mJ_per_K2_per_mol_of_atoms": 1.2, "density_g_per_cm3": 14.84, "volume_Å3_per_atom": 13.54, "magnetic_order": "ferromagnetic", "kind_of_order_is_decided_in_this_method": true, "net_moment_μB_per_formula_unit": 4.63, "formation_energy_with_spin_orbit_eV_per_atom": -0.237, "band_gap_with_spin_orbit_eV": 0.0, "states_at_fermi_level_with_spin_orbit_per_eV_per_atom": 0.54, "dimensions_of_bonding": 3, "is_polar": false, "nearest_neighbours_Å": {"Mn–Pt": 2.58, "Pt–Cu": 2.64}, "neighbours": {"Mn": "4 Pt at 2.58 Å and 8 Cu at 2.68 Å [cuboctahedron]", "Pt": "1 Mn at 2.58 Å, 6 Cu (4 at 2.64 and 2 at 2.67 Å) and 5 Pt (4 at 2.77 and 1 at 2.85 Å) [cuboctahedron]", "Cu": "6 Pt (4 at 2.64 and 2 at 2.67 Å), 4 Cu (2 at 2.66 and 2 at 2.68 Å) and 2 Mn at 2.68 Å [cuboctahedron]"}, "shortest_distances_of_other_pairs_Å": {"Mn–Mn": 3.8}, "lowest_mixture_of_other_formulas": [{"formula": "MnPt2Cu", "space_group": "P4/mmm", "share_of_atoms": 0.444, "formation_energy_eV_per_atom": -0.491, "structure_is_from": "OQMD"}, {"formula": "PtCu", "space_group": "R-3m", "share_of_atoms": 0.333, "formation_energy_eV_per_atom": -0.184, "structure_is_from": "the Materials Project"}, {"formula": "PtCu3", "space_group": "Pm-3m", "share_of_atoms": 0.222, "formation_energy_eV_per_atom": -0.158, "structure_is_from": "the Materials Project"}], "energy_above_that_mixture_meV_per_atom": 62}, "run_times": {"relaxation_and_ground_state": ["The learned potential PET-OMat, first guess at the structure, which DFT may not use (9 atoms): 10 s on 4 vCPUs (AMD EPYC).", "Our DFT code, r²SCAN single point, 5 runs (spin-polarised): from 12 s (9 atoms, 360 k-points, light settings) to 31 s (18 atoms, 160 k-points, light settings) on 4 vCPUs, summing to 1.8 min.", "Our DFT code, r²SCAN single point, 4 runs (spin-polarised): from 16 s (18 atoms, 180 k-points, light settings) to 39 s (36 atoms, 80 k-points, light settings) on 16 vCPUs (AMD EPYC), summing to 89 s.", "Our DFT code, r²SCAN relaxation (9 atoms, 320 k-points, spin-polarised, 5 steps): 11 s on 16 vCPUs (AMD EPYC).", "Our DFT code, r²SCAN single point with band energies (9 atoms, 648 k-points, bands at 159 k-points, spin-polarised): 17 s on 16 vCPUs (AMD EPYC).", "Our DFT code, r²SCAN single point with density of states (9 atoms, 192 k-points, 1,536-point k-mesh for the density of states, spin-polarised): 14 s on 16 vCPUs (AMD EPYC).", "Our DFT code, r²SCAN+SOC single point with density of states (9 atoms, 192 k-points, 1,536-point k-mesh for the density of states): 32 s on 16 vCPUs (AMD EPYC).", "Together these used 51 vCPU-minutes."]}}